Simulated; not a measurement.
{"formula": "Na2CeAcS4", "space_group": "P2/m", "property": "band gap", "method": {"name": "HSE06, without phonons or spin–orbit coupling", "program": "dft", "known_error": "We have no test on such magnets, and in our tests on 44 magnetic insulators of 3d metals HSE06 missed the measured gap by 0.7 eV on average."}, "notes": ["Spin–orbit coupling, which is left out, splits a partly filled f shell, and may change this gap markedly.", "Coordinates of k are in the reciprocal axes of the conventional cell.", "The remaining notes are on the crystal's structure and ground state.", "r²SCAN leaves the 4f electron of trivalent Ce at the Fermi level, which can make an insulator a metal. A partly filled 4f shell has several states in r²SCAN, and a calculation can end in one that is up to 0.1 eV per atom above the lowest.", "r²SCAN+rVV10 can choose the wrong magnetic order, or give one to a crystal that really has none."], "caution": "The crystal's structure or ground state is in some doubt; see the notes after the results.", "values": {"band_gap_eV": 3.06, "gap_type": "direct", "valence_top_at": "zone-boundary point k = (0.5, 0.5, −0.5)", "conduction_bottom_at": "zone-boundary point k = (0.5, 0.5, −0.5)", "least_direct_gap_eV": 3.06, "band_gap_with_spin_orbit_eV": null}, "structure": {"cell": {"a": 7.018, "b": 4.249, "c": 7.369, "beta": 110.53}, "sites": [["Na", "1a", 0, 0, 0], ["Na", "1f", 0, 0.5, 0.5], ["Ce", "1e", 0.5, 0.5, 0], ["Ac", "1g", 0.5, 0, 0.5], ["S", "2m", 0.2611, 0, 0.7622], ["S", "2n", 0.2565, 0.5, 0.2422]], "relaxed_in": "r²SCAN+rVV10", "starting_structure": "a calculated one from the Alexandria database"}, "ground_state": {"method": "r²SCAN+rVV10", "program": "dft", "energy_above_hull_meV_per_atom": 10, "band_gap_eV": 0.92, "band_gap_with_spin_orbit_eV": 0.89, "magnetic_order": "ferromagnetic", "kind_of_order_is_decided_in_this_method": false}, "notes_on_the_results": {"notes": ["Both edges belong to the majority spin.", "The valence bands are as high at the zone-boundary point k = (0, 0.5, 0.5), to within 0.01 eV.", "HSE06 with spin–orbit coupling isn't set up here for magnets. The change that the coupling makes in r²SCAN+rVV10 would leave a gap of 3.04 eV, but what it does to this partly filled shell there needn't hold in HSE06.", "The remaining notes are on the crystal's structure and ground state.", "The magnetic order is undecided, since the lowest states are too close to rank with confidence.", "The gap depends on the order: in r²SCAN+rVV10 and on the same k-points, another state, with opposed spins and no net moment, has a gap that is 0.11 eV wider."]}, "run_times": {"this_property": ["HSE06 single point with band energies (8 atoms, 45 k-points, bands at 9 k-points, spin-polarised): 4.4 min on 16 vCPUs (AMD EPYC)."]}}